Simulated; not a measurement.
{"formula": "Nb6AlSb", "space_group": "Pm-3", "property": "electric field gradients and quadrupole couplings", "method": {"name": "r²SCAN", "program": "dft", "known_error": "In our tests on 74 crystals, none a known magnet or with a U, 83 quadrupole couplings lay typically 10% from the measured ones, but small ones can be far off, and in four salts with nearly degenerate d orbitals Fe's Mössbauer splittings were mostly 1.6 to 3 times too large."}, "notes": ["The gradients are for atoms at rest. Vzz is the tensor's principal value of largest size. A coupling is the size of eQVzz/h, for the isotope's tabulated quadrupole moment Q (Stone, IAEA, INDC(NDS)-0833, 2021).", "Spin–orbit coupling is left out, which can move the gradients at and beside Sb. In our tests it moved some heavy elements' by next to nothing, and Bi's in Bi₂Se₃ by over half.", "The gradients are those of the magnetic state, whose order, uneven filling of the orbitals or slight distortion can give a site a gradient or an asymmetry that the structure's symmetry forbids. Where it makes a site's atoms differ, the largest is given. An NQR line leaves out the hyperfine field of that order, which would split it."], "caution": "Some of these results are doubtful; see the notes after them.", "structure": {"cell": {"a": 5.237}, "sites": [["Nb", "6f", 0.2432, 0, 0.5], ["Al", "1a", 0, 0, 0], ["Sb", "1b", 0.5, 0.5, 0.5]], "relaxed_in": "r²SCAN", "starting_structure": "a calculated one from the Materials Project"}, "values": {"sites": {"Nb": {"Vzz_1e21_V_per_m2": 8.82, "asymmetry": 0.86, "Vzz_axis": "along ⟨100⟩ (towards a neighbouring Nb)", "isotope": "93Nb", "quadrupole_coupling_size_MHz": 68.2, "highest_NQR_line_MHz": 10.7}, "Al": {"Vzz_1e21_V_per_m2": 0.0}, "Sb": {"Vzz_1e21_V_per_m2": 0.0}}}, "ground_state": {"method": "r²SCAN", "program": "dft", "energy_above_hull_meV_per_atom": 27, "magnetic_order": "ferromagnetic", "kind_of_order_is_decided_in_this_method": false}, "notes_on_the_results": {"notes": ["By Löwdin's projections, Nb's d orbitals hold 4.40 electrons, and dxy + dx²−y² − (dxz + dyz)/2 − dz² is −0.07, with z along the axis of Vzz. These counts move charge from anions to cations, so they compare only between sites with like neighbours, and to about 0.03 electron. A positive imbalance makes Vzz more positive, but uneven p orbitals, which aren't counted, often outweigh it.", "Where the asymmetry is near 1, Vzz's sign and axis say little.", "The remaining notes are on the crystal's structure and ground state.", "The magnetic order is undecided, since the lowest states are too close to rank with confidence. DFT often gives a metal weak moments that the real one lacks, so this one's may not be real."]}, "run_times": {"this_property": ["r²SCAN single point with electric field gradients, 2 runs (8 atoms, spin-polarised): 23 s (1,372 k-points) and 40 s (2,662 k-points) on 16 vCPUs (AMD EPYC).", "r²SCAN single point (8 atoms, 686 k-points, spin-polarised): 49 s on 4 vCPUs (AMD EPYC).", "Together these used 20 vCPU-minutes."]}}